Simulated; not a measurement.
{"material": "Fd-3m LuRh₂(100) on P6/mmm YB₂(10-11)", "family": "joints between two conductors", "design": {"substrate": "YB2", "film": "LuRh2", "fit": 1}, "method": "One abrupt interface between two stoichiometric slabs in vacuum, at 0 K, with the film strained to the substrate. Each crystal was relaxed beforehand in r²SCAN+rVV10 in VASP. The learned potential PET-MAD ranked its faces and endings, and with D3 chose the arrangement, and but for a ferromagnet set the film's thinning and inner displacements and each slab's far face, which DFT holds as they are. r²SCAN+rVV10 in our DFT code (PAW, 480 eV, dipole correction) relaxed up to 6 Å on each side of the interface, and the same atoms of each slab alone, for up to three pairs of endings. The values are those of the pair with the highest work of separation less what its two cuts cost in the potential.", "check_against_measurements": {"summary": "The works were compared with published values for 30 pairs. The 6 pairs of solid elements, whose values rest on estimated surface energies, were 0.27 J/m² off (root mean square), but the 24 of a metal on a carbide, nitride or boride, mostly measured as liquid drops and then raised by 28% (the median by which the solid metals' calculated surface energies exceed their liquids' measured surface tensions), were 1.3 J/m² too high on average, and their differences hardly beat predicting none (1.15 against 1.26 J/m²). The work functions of 41 faces, nearly all of elements, were 0.31 eV off, and 0.11 eV too low on average. Works between other compounds, and the distance, are unchecked. About a fifth of the library was added after this comparison: most of its magnets, ordered alloys and semimetals, every crystal of over 24 atoms, and those with Pr, Nd or a noble gas.", "properties": {"work of separation": {"bar": "missed, with an error in a change of 1.18 J/m², against a bar of 0.45 and 1.44 for predicting no change", "least_change_taken_as_resolved": "1.45 J/m²"}, "contact potential": {"bar": "missed, with an error in a change of 0.41 eV, against a bar of 0.30 and 0.82 for predicting no change", "least_change_taken_as_resolved": "0.45 eV"}}}, "known_limit": "Where our DFT code holds a lanthanide's 4f shell in the core, it uses pslibrary's PAW files with an added f projector. That projector was set by agreement with VASP, so a repeat in VASP isn't wholly independent. Where a line on other endings gives only their values, their warnings weren't printed. Such an ending may have a field, charge in its bands, next to no gap or rearranged atoms, as about half of those in a test of junctions did.", "warnings": ["The 4f electrons of Lu are held in the core, as for a trivalent atom.", "Nothing tests whether the two crystals would react, or whether this interface could be grown. Other faces, endings or oxygen contents can give very different values."], "caution": "Some of these results are doubtful; see the notes after them.", "substrate": {"formula": "YB2", "space_group": "P6/mmm", "lattice_lengths_A": [3.296, 3.296, 3.86], "face": "(10-11)", "cells_in_the_ending": 1, "outer_planes_before_relaxing": "B, Y at 0.4 Å, B at 0.8 Å, B at 2.3 Å", "bare_work_function_eV": 3.32}, "film": {"formula": "LuRh2", "space_group": "Fd-3m", "lattice_lengths_A": [7.389, 7.389, 7.389], "face": "(100)", "cells_in_the_ending": 1, "outer_planes_before_relaxing": "Rh₂, Lu at 0.9 Å, Rh₂ at 1.8 Å, Lu at 2.8 Å", "bare_work_function_eV": 4.48}, "fit": "3 cells of LuRh₂(100) on 5 of YB₂(10-11), with [011] along [2-1-1-3], in 79.1 Å² and 153 atoms; the film is strained by −0.3% and −3.1% in the plane and +2.1% along its normal", "values": {"work_of_separation_J_per_m2": 3.65, "shortest_distance_across_A": 1.99, "contact_potential_eV": 1.15}, "standard_errors": {}, "definitions": {"work_of_separation_J_per_m2": "The energy to part the interface into two relaxed slabs, with the film still strained.", "shortest_distance_across_A": "The shortest distance between an atom of the substrate and one of the film.", "contact_potential_eV": "The film's work function less the substrate's, on the bare faces that join."}, "search": ["the learned potential PET-MAD, with D3's dispersion, relaxed 32 placings of 3 pairs of endings, and has a work of separation of 4.10 J/m² for this one", "YB₂ ends, before relaxing and in one cell of its face, in B, Y at 0.4 Å, B at 0.8 Å, B at 2.3 Å", "LuRh₂ ends, before relaxing and in one cell of its face, in Rh₂, Lu at 0.9 Å, Rh₂ at 1.8 Å, Lu at 2.8 Å"], "other_endings": ["in the same DFT with LuRh₂ ending in Rh, Lu at 0.9 Å, Rh₂ at 1.8 Å, Lu at 2.8 Å, which ranks 0.38 J/m² behind: contact potential +0.70 eV and work of separation 3.39 J/m²", "in the same DFT with LuRh₂ ending in Lu, Rh₂ at 0.9 Å, Lu at 1.8 Å, Rh₂ at 2.8 Å, which ranks 0.76 J/m² behind: contact potential +0.10 eV and work of separation 2.90 J/m²"], "bonding": "shortest distance across 1.99 Å (Rh–B, the film's atom first); contacts within 1.17 times their covalent radii and 0.7 Å of both atoms' shortest: Rh–B 16.4 per nm² at 1.99–2.58 Å, Rh–Y 7.6 per nm² at 2.67–3.72 Å, Lu–B 5.1 per nm² at 2.72–2.87 Å, Lu–Y 3.8 per nm² at 3.22–3.36 Å", "structure": {"cell_A": [[1.648, 4.801, 0.0], [-14.831, 4.801, 0.0], [0.0, 0.0, 40.32]], "symbols": "B Y B B Y B B Y B B Y B B Y B B Y B B Y B B Y B B Y B B Y B B Y B B Y B B Y B B Y B B Y B B Y B B Y B B Y B B Y B B Y B B Y B B Y B B Y B B Y B B Y B B Y B B Y B B Y B B Y B B Y B Lu Rh Rh Lu Rh Rh Lu Rh Rh Lu Rh Rh Lu Rh Rh Lu Rh Rh Lu Rh Rh Lu Rh Rh Lu Rh Rh Lu Rh Rh Lu Rh Rh Lu Rh Rh Lu Rh Rh Lu Rh Rh Lu Rh Rh Lu Rh Rh Lu Rh Rh Lu Rh Rh Lu Rh Rh Lu Rh Rh Lu Rh Rh", "substrate_atoms": 90, "positions_from_the_learned_potential_A": [[-11.53, 7.97, 7.42], [-9.89, 5.84, 7.38], [-9.89, 8.52, 7.88], [-11.54, 4.96, 9.42], [-11.54, 7.6, 9.86], [-9.89, 5.49, 10.15], [-9.89, 6.62, 11.73], [-11.54, 4.51, 12.1], [-11.54, 7.19, 12.49], [-11.54, 8.32, 14.02], [-9.89, 6.21, 14.4], [-11.53, 4.09, 14.78], [-11.53, 5.22, 16.34], [-11.52, 7.91, 16.67], [-9.87, 5.76, 17.08], [-9.86, 6.89, 18.52], [-11.56, 4.84, 19.25], [-11.44, 7.42, 19.13], [-8.24, 7.97, 7.42], [-6.59, 5.84, 7.38], [-8.24, 3.72, 7.88], [-8.24, 4.96, 9.42], [-8.24, 7.6, 9.86], [-6.59, 5.49, 10.15], [-6.59, 6.62, 11.73], [-8.24, 4.51, 12.1], [-8.24, 7.19, 12.49], [-9.89, 3.52, 14.02], [-6.59, 6.21, 14.4], [-8.24, 4.09, 14.78], [-8.24, 5.22, 16.31], [-8.24, 7.94, 16.69], [-6.59, 5.77, 17.05], [-6.58, 6.93, 18.45], [-8.18, 4.84, 19.07], [-8.2, 7.48, 19.29], [-6.59, 3.17, 7.42], [-3.3, 5.84, 7.38], [-4.94, 3.72, 7.88], [-4.94, 4.96, 9.42], [-6.59, 2.79, 9.86], [-3.3, 5.49, 10.15], [-4.94, 1.82, 11.73], [-4.94, 4.51, 12.1], [-6.59, 2.39, 12.49], [-6.59, 3.52, 14.02], [-3.3, 6.21, 14.4], [-4.94, 4.09, 14.78], [-4.94, 5.23, 16.32], [-6.58, 3.13, 16.68], [-3.33, 5.78, 17.08], [-4.98, 2.13, 18.61], [-4.99, 4.84, 19.17], [-6.64, 2.6, 19.19], [0.0, 3.17, 7.42], [-13.18, 5.84, 7.38], [-13.18, 8.52, 7.88], [0.0, 0.15, 9.42], [-0.0, 2.79, 9.86], [-13.18, 5.49, 10.15], [-13.18, 6.62, 11.73], [-13.18, 9.31, 12.1], [0.0, 2.39, 12.49], [-0.0, 3.52, 14.02], [-13.18, 6.21, 14.4], [-13.18, 8.9, 14.77], [0.0, 0.41, 16.28], [0.0, 3.1, 16.67], [-13.14, 5.75, 17.09], [-13.17, 6.91, 18.56], [-0.02, 0.03, 18.91], [0.02, 2.62, 19.28], [-3.29, 3.17, 7.42], [-1.65, 1.04, 7.38], [-1.65, 3.72, 7.88], [-1.65, 4.96, 9.42], [-3.3, 2.79, 9.86], [-1.65, 0.69, 10.15], [-1.65, 1.82, 11.73], [-1.65, 4.51, 12.1], [-3.3, 2.39, 12.49], [-3.3, 3.52, 14.02], [-1.65, 1.41, 14.4], [-1.66, 4.1, 14.78], [-1.66, 5.23, 16.29], [-3.32, 3.13, 16.69], [-1.66, 0.98, 17.02], [-1.67, 2.14, 18.47], [-1.66, 4.84, 18.98], [-3.34, 2.67, 19.29], [-6.23, 5.53, 32.94], [-8.34, 3.64, 32.18], [-5.77, 2.67, 32.18], [-8.7, 6.35, 31.1], [-5.86, 6.77, 30.36], [-6.6, 4.32, 30.34], [-9.52, 3.95, 29.32], [-4.99, 5.17, 28.44], [-7.46, 5.94, 28.44], [-7.05, 3.16, 27.5], [-9.11, 5.15, 26.54], [-8.29, 7.56, 26.54], [-6.22, 5.52, 25.64], [-8.24, 3.58, 24.61], [-5.8, 2.76, 24.59], [-8.65, 6.31, 23.73], [-5.87, 6.51, 23.0], [-6.84, 4.26, 22.25], [-5.02, 2.15, 21.41], [-3.04, 4.02, 21.11], [-6.54, 6.79, 20.62], [-1.29, 3.93, 32.94], [-3.39, 2.04, 32.18], [-0.82, 1.07, 32.18], [-3.75, 4.75, 31.1], [-0.91, 5.17, 30.36], [-1.65, 2.72, 30.34], [-4.58, 2.35, 29.32], [-0.05, 3.57, 28.44], [-2.52, 4.34, 28.44], [-2.1, 1.56, 27.5], [-4.16, 3.55, 26.54], [-3.34, 5.96, 26.54], [-1.29, 3.98, 25.63], [-3.3, 1.95, 24.76], [-0.87, 1.08, 24.64], [-3.84, 4.64, 23.72], [-1.21, 5.4, 22.68], [-1.54, 2.87, 22.98], [-14.28, 5.57, 21.98], [0.03, 3.76, 21.11], [-1.72, 1.75, 20.58], [-11.18, 7.13, 32.94], [-13.28, 5.24, 32.18], [-10.71, 4.27, 32.18], [-13.64, 7.95, 31.1], [-10.8, 8.37, 30.36], [-11.54, 5.92, 30.34], [-14.46, 5.55, 29.32], [-9.93, 6.78, 28.44], [-12.41, 7.54, 28.44], [-11.99, 4.76, 27.5], [-14.05, 6.75, 26.54], [-13.23, 9.16, 26.54], [-11.13, 7.15, 25.57], [-13.19, 5.16, 24.66], [-10.74, 4.33, 24.66], [-13.62, 7.99, 23.81], [-10.73, 8.34, 22.73], [-11.48, 5.97, 22.77], [-9.64, 3.97, 21.88], [-9.75, 6.76, 20.74], [-12.39, 7.53, 20.88]], "relaxed_positions_A": [[-11.53, 7.97, 7.42], [-9.89, 5.84, 7.38], [-9.89, 8.52, 7.88], [-11.54, 4.96, 9.42], [-11.54, 7.6, 9.86], [-9.89, 5.49, 10.15], [-9.89, 6.62, 11.73], [-11.54, 4.51, 12.1], [-11.54, 7.19, 12.49], [-11.54, 8.32, 14.02], [-9.89, 6.21, 14.4], [-11.53, 4.09, 14.78], [-11.53, 5.21, 16.32], [-11.52, 7.9, 16.68], [-9.87, 5.74, 17.07], [-9.86, 6.86, 18.52], [-11.57, 4.8, 19.25], [-11.44, 7.38, 19.12], [-8.24, 7.97, 7.42], [-6.59, 5.84, 7.38], [-8.24, 3.72, 7.88], [-8.24, 4.96, 9.42], [-8.24, 7.6, 9.86], [-6.59, 5.49, 10.15], [-6.59, 6.62, 11.73], [-8.24, 4.51, 12.1], [-8.24, 7.19, 12.49], [-9.89, 3.52, 14.02], [-6.59, 6.21, 14.4], [-8.24, 4.08, 14.78], [-8.24, 5.2, 16.3], [-8.24, 7.92, 16.71], [-6.59, 5.75, 17.05], [-6.58, 6.92, 18.47], [-8.18, 4.82, 19.07], [-8.19, 7.47, 19.29], [-6.59, 3.17, 7.42], [-3.3, 5.84, 7.38], [-4.94, 3.72, 7.88], [-4.94, 4.96, 9.42], [-6.59, 2.79, 9.86], [-3.3, 5.49, 10.15], [-4.94, 1.82, 11.73], [-4.94, 4.51, 12.1], [-6.59, 2.39, 12.49], [-6.59, 3.52, 14.02], [-3.3, 6.21, 14.4], [-4.94, 4.09, 14.78], [-4.94, 5.22, 16.31], [-6.58, 3.12, 16.69], [-3.32, 5.76, 17.08], [-4.97, 2.09, 18.61], [-4.98, 4.82, 19.18], [-6.65, 2.58, 19.19], [0.0, 3.17, 7.42], [-13.18, 5.84, 7.38], [-13.18, 8.52, 7.88], [0.0, 0.15, 9.42], [-0.0, 2.79, 9.86], [-13.18, 5.49, 10.15], [-13.18, 6.62, 11.73], [-13.18, 9.31, 12.1], [0.0, 2.39, 12.49], [0.0, 3.52, 14.02], [-13.18, 6.21, 14.4], [-13.18, 8.89, 14.77], [0.0, 0.4, 16.27], [0.01, 3.08, 16.67], [-13.15, 5.73, 17.07], [-13.21, 6.87, 18.56], [-0.04, -0.0, 18.9], [-0.0, 2.59, 19.28], [-3.29, 3.17, 7.42], [-1.65, 1.04, 7.38], [-1.65, 3.72, 7.88], [-1.65, 4.96, 9.42], [-3.3, 2.79, 9.86], [-1.65, 0.69, 10.15], [-1.65, 1.82, 11.73], [-1.65, 4.51, 12.1], [-3.3, 2.39, 12.49], [-3.3, 3.52, 14.02], [-1.65, 1.41, 14.4], [-1.65, 4.09, 14.77], [-1.65, 5.21, 16.28], [-3.32, 3.11, 16.69], [-1.66, 0.96, 17.02], [-1.67, 2.13, 18.47], [-1.64, 4.82, 18.99], [-3.32, 2.64, 19.28], [-6.24, 5.56, 32.95], [-8.34, 3.66, 32.19], [-5.77, 2.7, 32.19], [-8.7, 6.38, 31.11], [-5.86, 6.79, 30.36], [-6.6, 4.35, 30.35], [-9.53, 3.98, 29.33], [-5.0, 5.2, 28.44], [-7.47, 5.96, 28.45], [-7.05, 3.18, 27.5], [-9.11, 5.18, 26.55], [-8.29, 7.58, 26.55], [-6.23, 5.54, 25.64], [-8.25, 3.59, 24.64], [-5.78, 2.8, 24.59], [-8.67, 6.32, 23.73], [-5.86, 6.51, 23.05], [-6.84, 4.25, 22.27], [-4.97, 2.17, 21.39], [-3.0, 4.02, 21.14], [-6.55, 6.73, 20.68], [-1.3, 3.96, 32.95], [-3.4, 2.06, 32.19], [-0.83, 1.1, 32.19], [-3.76, 4.78, 31.11], [-0.92, 5.19, 30.36], [-1.66, 2.74, 30.35], [-4.58, 2.38, 29.33], [-0.05, 3.6, 28.44], [-2.53, 4.36, 28.45], [-2.11, 1.58, 27.5], [-4.17, 3.58, 26.55], [-3.35, 5.98, 26.55], [-1.3, 4.0, 25.64], [-3.31, 1.98, 24.76], [-0.87, 1.11, 24.67], [-3.81, 4.66, 23.71], [-1.12, 5.39, 22.74], [-1.53, 2.87, 23.03], [-14.25, 5.61, 21.95], [0.05, 3.76, 21.15], [-1.72, 1.74, 20.6], [-11.18, 7.16, 32.95], [-13.29, 5.26, 32.19], [-10.72, 4.3, 32.19], [-13.65, 7.98, 31.11], [-10.81, 8.4, 30.36], [-11.55, 5.95, 30.35], [-14.47, 5.58, 29.33], [-9.94, 6.8, 28.44], [-12.41, 7.56, 28.45], [-12.0, 4.78, 27.5], [-14.06, 6.78, 26.55], [-13.24, 9.18, 26.55], [-11.13, 7.17, 25.59], [-13.18, 5.2, 24.67], [-10.72, 4.35, 24.64], [-13.61, 8.03, 23.82], [-10.73, 8.38, 22.77], [-11.47, 5.97, 22.77], [-9.63, 3.95, 21.85], [-9.75, 6.76, 20.8], [-12.34, 7.59, 20.88]], "largest_force_eV_per_A": 0.025}, "notes_on_the_results": {"warnings": ["The interface has rearranged, moving an atom of Rh in LuRh₂ by 2.8 Å. The work includes that, and another search could end elsewhere."]}, "run_times": ["structure search with the learned potential PET-MAD and D3 (153 atoms): 378 s on 16 vCPUs (AMD EPYC).", "r²SCAN+rVV10 relaxation of a slab in our DFT code, 7 runs (63 to 153 atoms): 265 to 5,479 s each on 16 vCPUs (AMD EPYC, Intel Xeon).", "r²SCAN+rVV10 single point of a slab in our DFT code, 6 runs (63 to 153 atoms): 152 to 1,109 s each on 16 vCPUs (AMD EPYC, Intel Xeon).", "r²SCAN+rVV10 relaxation of a slab in our DFT code (90 atoms): 266 s on 16 vCPUs (Intel Xeon).", "r²SCAN+rVV10 single point of a slab in our DFT code (90 atoms): 38 s on 16 vCPUs (AMD EPYC)."]}